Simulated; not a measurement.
{"material": "amorphous SiO₂/largely crystalline HfO₂ with an oxide layer of Ti, at 3.6×10¹⁴ cations/cm²", "family": "thinner and thicker dipole layers between amorphous silica and largely crystalline hafnia", "design": {"dopant": "Ti", "codopant": null, "share": 50, "cations": 4}, "added_cations_1e14_per_cm2": {"Ti": 3.63}, "method": "Learned potentials made this structure. NEP89 quenched the two films, and PET-MAD relaxed them, and then, with every mass set to 25 u, melted the middle of the stack at 5000 K, held it at 3200 K for 4.5 ps, cooled it to 1400 K in 9 ps and then to 100 K, and relaxed it. r²SCAN at 500 eV (PAW, Γ point, dipole correction) then relaxed it for up to 12 steps, towards 0.12 eV/Å. Atoms tagged 0 stayed where the potentials put them, and those tagged 2 moved as one body. The undoped stacks' and crystalline oxides' values were calculated beforehand in the DFT code, with the same PAW files. A threshold shift is the vacuum step of a blank, which is the same stack with a layer of HfO₂, less this stack's. The blank's layer has as many cations as this one. What HSE06 adds to the blank is taken from a blank with eight. No cell was tested for whether bonds still join the silica to the hafnia.", "check_against_measurements": "At this dose the method failed its check. With La, Al and Y, mean shifts from the blank were 0.165 V off, where predicting no shift gives 0.166, though the three came out in the measured order. From the stack with no layer, which wasn't the check's zero, they were 0.05 V off. The measured values were interpolated or scaled from other doses, and the other elements and quantities are unchecked at this one. Measured with Ti alone, in other stacks: about +0.25 V for 1 nm of its oxide (Maeng et al., Applied Physics Letters 96, 082905, 2010).", "limits": "There is no silicon channel, gate metal or fixed charge, and the layer was put at the interface by hand. The potentials have no explicit long-range electrostatics. PET-MAD's energies favour large dipoles more than r²SCAN's do, so it probably exaggerates differences between layers. The slab's free faces can set its gap. The melt's height is fixed by an assumed volume for each oxide, which the added thickness mostly repeats.", "note": "This is one small glass. Its step scatters from glass to glass by 0.6 to 1.2 V, depending on the layer, so only the mean of many is a prediction. A state's shares are as the DFT code divides it among the atoms, and another division would give other shares.", "zero_of_the_shifts": "The blank only adds HfO₂ to HfO₂, which should shift nothing, yet its vacuum step lies 0.21 ± 0.05 V from that of the stack with no layer, for an unknown cause. So the zero of these shifts is unsure by about that much, and those from the blank were mostly more negative than the measured ones. This layer's mean shift is negative from the blank and positive from the stack with no layer, so the calculation doesn't show which way it moves a threshold.", "threshold_shift_of_all_cells_V": {"mean": -0.083, "standard_error": 0.065, "cells": 126, "mean_from_the_stack_with_no_layer": 0.122}, "r2SCAN": {"vacuum_step_hafnia_less_silica_eV": -1.082, "slab_gap_eV": 3.059, "highest_filled_state_shares": {"O": 0.95, "Si": 0.0, "Hf": 0.05, "Ti": 0.0}, "lowest_empty_state_shares": {"O": 0.21, "Si": 0.01, "Hf": 0.02, "Ti": 0.76}, "threshold_shift_V": -0.65, "largest_force_left_eV_per_angstrom": 0.082, "dopants": {"Ti": {"effective_coordination_number": 4.07, "oxygen_bond_angstrom": 1.84, "share_of_its_oxygens_on_Si": 0.44, "share_of_its_oxygens_on_Hf": 0.56}}, "Si_O_Si_bridges": 44, "oxygens_on_one_Si": 8, "O_O_bonds": 0}, "structure_from_the_learned_potentials": {"cell_angstrom": [10.5, 10.5, 28.0], "elements": "O O O O Si O O Si Si Si O O Si O O O O Si Si O O O O O Si Si O Si O O O O O Si Si Si O Si Si Si Si O O O O O O Si O O O O O O O O O O Si Si Si O O Si O O Si O O O Si O O O O O Hf O O Hf O O O O Hf O O O O O O O Hf O Hf O Hf O O Hf O O Hf Hf Hf Hf O Hf Hf O O Hf O O Hf O O O O O O Hf Hf O Hf O O O O O Hf Hf Hf O O Hf O Hf O O Hf O O O Ti O Ti O O O O Ti Ti O O O", "tags": "101101000001100010010001011001010111111110001101100101011110111010010001211112222122122111112211122211121112211212122121211121121212222212211222111111111111", "positions_angstrom": [[2.264, 6.455, 10.55], [8.428, 9.501, 7.575], [1.324, 2.527, 9.699], [0.433, 6.049, 13.029], [6.46, 1.243, 6.098], [8.772, 4.806, 12.882], [7.334, 5.438, 5.815], [0.918, 10.482, 6.612], [5.293, 10.36, 8.343], [8.407, 6.592, 6.274], [3.147, 2.494, 6.181], [8.523, 7.16, 11.944], [7.844, 8.585, 11.515], [2.041, 4.934, 6.152], [6.105, 4.55, 8.065], [6.341, 0.931, 7.691], [5.242, 10.409, 9.956], [0.314, 2.493, 8.425], [7.405, 8.448, 8.27], [1.845, 9.993, 10.252], [0.814, 1.424, 7.335], [8.409, 8.034, 5.443], [5.873, 8.886, 7.882], [4.648, 5.321, 10.186], [0.693, 5.272, 7.019], [4.94, 9.248, 11.072], [5.367, 1.731, 12.382], [3.574, 0.929, 6.226], [9.287, 2.164, 8.818], [5.285, 2.767, 9.891], [3.861, 0.274, 7.702], [3.744, 9.803, 12.034], [2.281, 0.068, 5.714], [0.55, 9.496, 9.408], [1.424, 4.79, 13.343], [9.587, 5.948, 12.085], [4.672, 3.611, 15.094], [0.833, 6.525, 9.802], [9.076, 1.359, 10.232], [7.248, 4.353, 13.156], [2.202, 10.249, 11.816], [7.872, 6.982, 7.766], [10.147, 10.115, 5.664], [5.003, 0.852, 5.428], [6.276, 8.883, 11.937], [0.192, 8.006, 9.886], [0.218, 3.897, 7.684], [6.248, 2.328, 11.141], [1.976, 1.368, 12.086], [9.927, 5.966, 6.248], [1.153, 6.205, 8.247], [4.418, 8.0, 10.15], [7.592, 0.254, 5.438], [1.198, 9.486, 12.828], [3.555, 4.084, 8.192], [7.515, 1.386, 10.662], [4.154, 6.858, 12.332], [6.852, 3.703, 11.726], [1.062, 2.486, 11.303], [6.264, 4.364, 6.433], [3.856, 6.606, 10.766], [9.807, 10.442, 9.87], [10.208, 5.624, 10.586], [4.898, 4.13, 9.106], [9.98, 2.065, 11.422], [6.743, 2.852, 5.984], [3.355, 4.049, 6.566], [1.497, 3.88, 11.975], [0.94, 9.397, 7.816], [4.732, 4.597, 5.878], [8.635, 9.6, 5.965], [7.693, 8.573, 9.877], [4.563, 9.495, 20.756], [0.548, 0.796, 18.761], [4.668, 7.383, 15.193], [0.493, 5.945, 16.796], [9.736, 4.348, 17.246], [7.332, 0.749, 22.516], [2.034, 9.493, 20.55], [0.792, 2.495, 22.138], [7.331, 7.751, 22.528], [9.936, 8.256, 14.872], [7.331, 4.244, 22.522], [4.888, 4.249, 22.565], [4.221, 0.793, 16.877], [4.888, 7.743, 22.567], [4.567, 2.497, 20.751], [8.467, 7.721, 18.819], [8.352, 0.516, 18.861], [5.323, 2.388, 17.522], [3.236, 4.154, 18.887], [0.677, 7.744, 18.508], [6.037, 2.496, 22.145], [9.81, 9.495, 20.759], [1.688, 2.463, 18.544], [8.52, 6.038, 16.785], [4.206, 4.125, 17.098], [4.89, 0.748, 22.567], [7.283, 6.004, 20.567], [6.035, 9.495, 22.148], [8.593, 4.452, 18.87], [3.174, 7.828, 18.862], [9.537, 0.68, 17.28], [0.786, 5.996, 22.141], [1.388, 1.98, 15.146], [1.745, 9.533, 18.442], [8.312, 2.584, 16.807], [3.448, 7.746, 21.036], [6.031, 5.996, 22.148], [0.705, 4.261, 18.647], [2.757, 2.546, 16.781], [8.696, 7.747, 21.049], [0.857, 3.693, 14.433], [7.281, 9.497, 20.563], [7.286, 5.959, 18.371], [4.566, 5.998, 20.748], [10.144, 4.249, 22.569], [3.171, 0.8, 18.768], [2.085, 7.749, 22.514], [3.018, 9.526, 16.811], [9.812, 5.999, 20.755], [1.829, 6.059, 18.408], [7.18, 9.345, 18.428], [0.277, 2.435, 16.84], [3.452, 4.247, 21.033], [8.346, 9.462, 16.817], [0.33, 9.639, 16.98], [2.038, 2.498, 20.55], [3.386, 6.011, 17.053], [2.085, 4.243, 22.507], [4.334, 7.949, 17.085], [3.453, 0.746, 21.033], [8.699, 4.248, 21.048], [10.145, 0.747, 22.567], [9.814, 2.499, 20.755], [0.79, 9.493, 22.14], [5.469, 9.839, 17.464], [8.702, 0.747, 21.045], [2.085, 0.744, 22.504], [5.967, 7.491, 18.18], [9.812, 7.78, 16.876], [2.035, 6.002, 20.554], [10.142, 7.744, 22.572], [7.287, 2.502, 20.561], [4.508, 6.123, 13.917], [10.418, 0.676, 14.775], [4.836, 2.028, 14.129], [5.845, 1.238, 15.401], [8.774, 9.618, 12.393], [6.192, 5.51, 13.54], [7.21, 3.302, 14.403], [6.69, 2.928, 16.175], [10.104, 9.595, 13.732], [2.853, 5.246, 13.908], [6.175, 4.684, 17.136], [3.3, 1.186, 14.778]]}, "structure_after_r2SCAN": {"cell_angstrom": [10.5, 10.5, 28.0], "elements": "O O O O Si O O Si Si Si O O Si O O O O Si Si O O O O O Si Si O Si O O O O O Si Si Si O Si Si Si Si O O O O O O Si O O O O O O O O O O Si Si Si O O Si O O Si O O O Si O O O O O Hf O O Hf O O O O Hf O O O O O O O Hf O Hf O Hf O O Hf O O Hf Hf Hf Hf O Hf Hf O O Hf O O Hf O O O O O O Hf Hf O Hf O O O O O Hf Hf Hf O O Hf O Hf O O Hf O O O Ti O Ti O O O O Ti Ti O O O", "tags": "101101000001100010010001011001010111111110001101100101011110111010010001211112222122122111112211122211121112211212122121211121121212222212211222111111111111", "positions_angstrom": [[2.226, 6.368, 10.547], [8.428, 9.501, 7.575], [1.322, 2.421, 9.697], [0.371, 5.878, 12.989], [6.46, 1.243, 6.098], [8.716, 4.659, 12.799], [7.334, 5.438, 5.815], [0.918, 10.482, 6.612], [5.293, 10.36, 8.343], [8.407, 6.592, 6.274], [3.147, 2.494, 6.181], [8.456, 7.032, 11.904], [7.782, 8.46, 11.485], [2.041, 4.934, 6.152], [6.105, 4.55, 8.065], [6.341, 0.931, 7.691], [5.222, 10.366, 9.951], [0.314, 2.493, 8.425], [7.405, 8.448, 8.27], [1.848, 9.982, 10.231], [0.814, 1.424, 7.335], [8.409, 8.034, 5.443], [5.873, 8.886, 7.882], [4.654, 5.292, 10.202], [0.693, 5.272, 7.019], [4.895, 9.182, 11.034], [5.33, 1.538, 12.159], [3.574, 0.929, 6.226], [9.287, 2.164, 8.818], [5.248, 2.705, 9.778], [3.861, 0.274, 7.702], [3.72, 9.749, 12.019], [2.281, 0.068, 5.714], [0.553, 9.464, 9.397], [1.376, 4.634, 13.28], [9.527, 5.822, 12.04], [4.533, 3.191, 14.77], [0.803, 6.486, 9.798], [9.059, 1.3, 10.181], [7.201, 4.147, 13.033], [2.161, 10.137, 11.81], [7.872, 6.982, 7.766], [10.147, 10.115, 5.664], [5.003, 0.852, 5.428], [6.214, 8.757, 11.89], [0.2, 7.98, 9.899], [0.218, 3.897, 7.684], [6.223, 2.194, 10.982], [1.838, 1.248, 12.175], [9.927, 5.966, 6.248], [1.153, 6.205, 8.247], [4.334, 7.968, 10.088], [7.592, 0.254, 5.438], [1.179, 9.268, 12.736], [3.555, 4.084, 8.192], [7.489, 1.251, 10.534], [4.107, 6.833, 12.277], [6.85, 3.548, 11.575], [1.007, 2.385, 11.285], [6.264, 4.364, 6.433], [3.81, 6.568, 10.722], [9.806, 10.399, 9.835], [10.165, 5.568, 10.534], [4.898, 4.13, 9.106], [9.923, 2.005, 11.402], [6.743, 2.852, 5.984], [3.355, 4.049, 6.566], [1.497, 3.785, 11.883], [0.94, 9.397, 7.816], [4.732, 4.597, 5.878], [8.635, 9.6, 5.965], [7.686, 8.525, 9.861], [4.492, 9.074, 20.43], [0.492, 0.389, 18.434], [4.731, 7.2, 14.991], [0.45, 5.551, 16.477], [9.694, 3.946, 16.921], [7.261, 0.327, 22.19], [1.963, 9.072, 20.224], [0.721, 2.074, 21.813], [7.261, 7.33, 22.202], [9.84, 7.881, 14.599], [7.261, 3.823, 22.196], [4.818, 3.828, 22.239], [4.146, 0.38, 16.599], [4.818, 7.322, 22.241], [4.497, 2.076, 20.425], [8.43, 7.302, 18.486], [8.298, 0.1, 18.542], [5.224, 2.004, 17.232], [3.159, 3.753, 18.554], [0.618, 7.322, 18.215], [5.966, 2.075, 21.819], [9.74, 9.073, 20.433], [1.618, 2.068, 18.233], [8.456, 5.622, 16.453], [4.138, 3.731, 16.771], [4.819, 0.326, 22.241], [7.212, 5.583, 20.241], [5.965, 9.074, 21.822], [8.528, 4.037, 18.533], [3.098, 7.413, 18.572], [9.496, 0.273, 16.959], [0.716, 5.575, 21.815], [1.332, 1.662, 14.848], [1.666, 9.126, 18.135], [8.263, 2.14, 16.52], [3.378, 7.324, 20.71], [5.961, 5.575, 21.822], [0.636, 3.872, 18.338], [2.679, 2.158, 16.468], [8.625, 7.326, 20.724], [0.821, 3.453, 14.292], [7.211, 9.076, 20.237], [7.234, 5.544, 18.041], [4.495, 5.576, 20.422], [10.073, 3.828, 22.244], [3.104, 0.406, 18.46], [2.014, 7.328, 22.188], [2.955, 9.131, 16.529], [9.741, 5.578, 20.429], [1.779, 5.646, 18.085], [7.143, 8.94, 18.11], [0.221, 2.058, 16.557], [3.381, 3.826, 20.707], [8.276, 9.065, 16.492], [0.268, 9.2, 16.683], [1.968, 2.077, 20.224], [3.36, 5.635, 16.741], [2.014, 3.821, 22.181], [4.296, 7.592, 16.874], [3.383, 0.325, 20.708], [8.629, 3.826, 20.722], [10.074, 0.326, 22.242], [9.744, 2.078, 20.43], [0.72, 9.072, 21.814], [5.409, 9.461, 17.217], [8.631, 0.326, 20.719], [2.014, 0.322, 22.178], [5.931, 7.092, 17.916], [9.745, 7.36, 16.608], [1.965, 5.581, 20.228], [10.072, 7.323, 22.246], [7.216, 2.08, 20.235], [4.467, 5.949, 13.771], [10.3, 0.36, 14.643], [4.719, 1.622, 13.883], [5.788, 0.857, 15.123], [8.72, 9.503, 12.317], [6.124, 5.277, 13.412], [7.168, 3.041, 14.217], [6.639, 2.502, 15.929], [10.049, 9.304, 13.606], [2.801, 5.101, 13.828], [6.102, 4.273, 16.828], [3.2, 0.75, 14.534]]}, "run_times": ["melt and quench of 2 cells with the learned potential PET-MAD, 64 runs (156 atoms): 2,020 to 5,730 s each on 4 vCPUs (AMD EPYC, Intel Xeon).", "r²SCAN relaxation, 128 runs (156 atoms): 102 to 724 s each on 16 vCPUs (AMD EPYC, Intel Xeon).", "HSE06 single point, 4 runs (156 atoms): 364 to 575 s each on 16 vCPUs (AMD EPYC)."]}